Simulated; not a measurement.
{"formula": "ZnP4", "space_group": "P2_1/c", "property": "lattice thermal conductivity", "of": {"temperature_K": 300}, "method": {"name": "harmonic phonons by finite displacements in r²SCAN", "program": "Our DFT code for the forces and phonopy 4.13 for the interpolation, with our own scripts for the force constants and sums", "known_error": "In our tests of r²SCAN, 11 of 136 crystals with a measured structure had an imaginary mode, and in 7 crystals whose lowest mode was at 20i to 73i cm⁻¹, VASP's lay within 9 cm⁻¹ of it."}, "caution": "Some of these results are doubtful; see the notes after them.", "structure": {"cell": {"a": 5.027, "b": 5.023, "c": 7.404, "beta": 100.59}, "sites": [["Zn", "2a", 0, 0, 0], ["P", "4e", 0.2398, 0.2088, 0.7466], ["P", "4e", 0.3947, 0.6141, 0.0965]], "relaxed_in": "r²SCAN", "starting_structure": "a calculated one from the Alexandria database"}, "values": {"conductivity_W_per_m_K": null}, "ground_state": {"method": "r²SCAN", "program": "our DFT code", "energy_above_hull_meV_per_atom": 49, "magnetic_order": "none"}, "notes_on_the_results": {"notes": ["No conductivity was calculated, since the Boltzmann equation needs every phonon to be real.", "There are imaginary modes at 2 of the 8 wavevectors that were calculated. The lowest calculated mode is 27i cm⁻¹ at Γ. It has 89% of its kinetic energy on Zn and 11% on P. Zn moves furthest. So the crystal would distort at 0 K, unless zero-point motion prevents it. Heat can make such a structure stable, which harmonic phonons can't show.", "The remaining notes are on the crystal's structure and ground state.", "In r²SCAN, a gap as narrow as this crystal's is often half the real one, or less."]}, "run_times": {"this_property": ["Our DFT code, r²SCAN single point (10 atoms, 288 k-points): 27 s on 4 vCPUs (Intel Xeon).", "Our DFT code, r²SCAN single point, 77 runs: from 7 s (10 atoms, 288 k-points) to 53 s (20 atoms, 144 k-points) on 16 vCPUs, summing to 29 min.", "Our DFT code, r²SCAN DFPT permittivity and Born charges with their ground state (10 atoms, 224 k-points, further k-points of its own for the field's response): 67 s on 16 vCPUs (Intel Xeon).", "phonopy, phonon spectrum and thermal properties from given force constants (10 atoms): 3 s on 4 vCPUs (AMD EPYC).", "phonopy, phonon density of states from given force constants (10 atoms): 2 s on 4 vCPUs (AMD EPYC).", "Together these used 7.9 vCPU-hours."]}}